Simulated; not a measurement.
{"molecule": "LaCl2(NEt2)", "what": "How dichloro(diethylamido)lanthanum ionises, takes up an electron and breaks into ions, in the gas", "formula": "C4H10Cl2LaN", "ligands": {"NEt2": "diethylamido"}, "about": "Each species is calculated as one molecule in vacuum, in its lowest form found. Molecules are chosen to fill series, and some have never been made.", "series": ["The ions of MCl2(NEt2), in the gas", "The ions of LaCl2X, in the gas", "Ions by the loss of Cl from MCl2(NEt2), in the gas", "Ions by the loss of Cl from LaCl2X, in the gas", "Ions by the loss of NEt2 from MCl2(NEt2), in the gas", "Ions by the loss of X from LaCl2X, in the gas"], "method": {"program": "PySCF 2.15.1, with density fitting. Our own code converges most of its orbitals, by direct minimisation, moves the atoms, and does some of its sums in a faster order.", "structures": "Relaxed in ωB97X-D3(BJ) and def2-TZVP (def2-SVP on C and H past 12 atoms), with core potentials beyond Kr, and with diffuse s and p functions for an anion. Differences of its forces gave the harmonic vibrations. Hirshfeld's charges and spins rest on spherical, spin-restricted Hartree–Fock atoms in their ground configurations, with fractional fillings.", "search": "A neutral's shapes, conformers and spins were searched with the learned potential OrbMol-v2, and then with DFT. Each ion was relaxed in its likely spins, first in def2-SVP, from the neutral's structure, from forms that the potential proposed and, with up to 8 atoms, from stretched and bent ones. It's the lowest form that any start reached, even if its bonds changed. Other isomers weren't searched for, and may lie lower. For LaCl(NEt2)⁺ and LaCl(NEt2)⁻, a low form with other bonds that the search had passed over was then tried in ωB97M-V. Whatever its spin, such a further form is given only if, with the shared terms, it's over 0.05 eV below the first in ωB97M-V, and below it in another functional too.", "energies": "Differences of single points on those structures, with all electrons and scalar relativity (X2C), in x2c-TZVPPall with diffuse s, p and d functions (on H, x2c-TZVPall with a diffuse s). Each electronic state is the lowest found in ωB97X-D3(BJ), and the other methods start from it. Open shells are unrestricted, and so is a singlet where that was found to lower it. The main method is ωB97M-V, whose VV10 term is added after convergence, and B2GP-PLYP is a double hybrid. Each species has the spin that is lowest in ωB97M-V, unless all three other functionals put another lower. PBE0, and r²SCAN more so, tend to spread a hole or an extra electron too widely, which makes such ions too stable. An anion counts only if it holds its electron, in ωB97M-V and at its own structure, since the energy of one that doesn't depends on the basis.", "CCSD(T)": "On BHandHLYP's determinant of the same state, in x2c-QZVPPall with diffuse s to f functions (on H, x2c-TZVPPall with diffuse s and p). The empty orbitals are cut to the natural ones with fillings over about 10⁻⁴, and MP2 adds the rest. The valence is correlated, with the outer core of groups 1 to 12 and the filled d shell of groups 13 and 14. It isn't extrapolated to a complete basis.", "shared_terms": "Every method's value includes the same spin–orbit shift, from two-component X2C with Boettger's screening, in a split-valence basis, with 30% exact and 70% non-collinear Slater exchange, whose spin part is scaled where a transition metal's spin would otherwise change. In tests that scaling itself lowered a state by up to 0.14 eV (2% of an ionisation energy), and which states had it isn't recorded. The shift can also miss much of a degenerate level's lowering, which matters most in small radicals of heavy metals. Adiabatic values and thresholds are for 0 K, with the same unscaled zero-point energies. Vertical ones have none. An affinity is positive where the anion lies below the neutral.", "neutrals_whose_search_was_refined_in_PBE0-D3(BJ)_in_dft": ["LaCl2(NEt2)", "LaCl2", "NEt2"]}, "checks_against_measurements": ["On 24 measured vertical ionisation energies of transition metals' compounds (d⁰ and d¹⁰ halides and oxides, metallocenes and two carbonyls), ωB97M-V is off by a mean of 0.22 eV (2.3%), which passes the limit of 5% that was set beforehand, as do its trends. It had no case like this one, so this counts as unchecked.", "On 23 measured adiabatic ionisation energies of transition metals' compounds (small oxides, carbonyls, Cp compounds and three monofluorides), ωB97M-V is off by a mean of 0.22 eV (2.9%), which passes the limit of 5% that was set beforehand, as do its trends. It had no case like this one, so this counts as unchecked.", "On 36 measured adiabatic electron affinities of transition metals' compounds (mostly oxides and carbonyls, with only two halides), ωB97M-V is off by a mean of 0.20 eV (9.8%), which passes the limit of 12% that was set beforehand, as do its trends. It had no case like this one, so this counts as unchecked.", "On 14 measured vertical detachment energies (two thirds of them of metal halides' closed-shell anions), ωB97M-V is off by a mean of 0.13 eV (2.7%), but that is too few to judge. It gave no value for 1 more. Its mean signed error is -2.0%, and its largest is 0.22 eV. Its differences between related molecules are 17% off, and 5 of the 5 that are clearly not zero have the right sign. The other methods' mean errors are PBE0-D3(BJ) 11.1% on 14, r²SCAN-D4 15.0% on 14, B2GP-PLYP-D3(BJ) 5.4% on 14, CCSD(T) 1.2% on 14.", "On 16 measured thresholds of dissociative ionisation (of halomethanes, three hydrides and three carbonyls), ωB97M-V is off by a mean of 0.25 eV (2.1%), which passes the limit of 3% that was set beforehand, as do its trends. It had no case like this one, so this counts as unchecked.", "Vertical affinities and the other thresholds have no check of their own."], "check_of_the_search": "120 of these molecules, of up to 25 atoms, were drawn at random and calculated again from other starts, with twice the search. Of 63 main-group ones, 59 kept their ionisation energies and adiabatic affinity within 0.05 eV (about 0.5% of an ionisation energy), and in 1 a value changed by over 0.2 eV or only one search found the ion. Of 57 with a transition metal, 54 kept their ionisation energies and adiabatic affinity within 0.05 eV (about 0.5% of an ionisation energy), and in none a value changed by over 0.2 eV or only one search found the ion.", "check_in_a_second_code": "Psi4 1.11 repeated ωB97M-V's single points for 56 small molecules drawn at random, from its own first guess and with no search for the electronic state. Of 99 adiabatic ionisation energies and affinities, 88 agree within 0.02 eV (about 0.2% of an ionisation energy, or 1% of an affinity), and 9 differ by over 0.1 eV. In 8 of those Psi4's total energies are the higher, as they would be if it stopped in a higher state. The median difference is 0.3 meV. ", "ionisation": {"vertical_ionisation_energy": {"eV": {"ωB97M-V": 8.2, "PBE0-D3(BJ)": 8.06, "r²SCAN-D4": 7.98, "B2GP-PLYP-D3(BJ)": 8.24, "CCSD(T)": 8.35}, "agreement": "They agree on its sign, and span 0.37 eV (5% of ωB97M-V's).", "of_which_eV": {"spin–orbit": 0.0}}, "adiabatic_ionisation_energy": {"eV": {"ωB97M-V": 7.37, "PBE0-D3(BJ)": 7.27, "r²SCAN-D4": 7.2, "B2GP-PLYP-D3(BJ)": 7.4, "CCSD(T)": 7.53}, "agreement": "They agree on its sign, and span 0.33 eV (4% of ωB97M-V's).", "of_which_eV": {"zero-point": -0.04, "spin–orbit": 0.02}}, "the_ion's_relaxation_from_the_neutral's_structure_in_ωB97M-V_eV": -0.8, "the_orbital_that_is_emptied_in_ωB97M-V": {"percent_on": {"N 2p": 67, "H 1s": 13, "La 5d": 9, "C 2p": 6}, "rms_radius_Å": 1.6, "without_that_electron_it_is_a": "doublet"}}, "attachment": {"vertical_electron_affinity": {"eV": {"ωB97M-V": 0.74, "PBE0-D3(BJ)": 0.9, "r²SCAN-D4": 0.94, "B2GP-PLYP-D3(BJ)": 0.86, "CCSD(T)": 0.9}, "agreement": "They agree on its sign, and span 0.20 eV (27% of ωB97M-V's).", "of_which_eV": {"spin–orbit": 0.0}}, "adiabatic_electron_affinity": {"eV": {"ωB97M-V": 0.86, "PBE0-D3(BJ)": 0.97, "r²SCAN-D4": 1.01, "B2GP-PLYP-D3(BJ)": 0.96, "CCSD(T)": 1.02}, "agreement": "They agree on its sign, and span 0.16 eV (19% of ωB97M-V's).", "of_which_eV": {"zero-point": 0.03, "spin–orbit": 0.0}}, "anion's_vertical_detachment_energy": {"eV": {"ωB97M-V": 0.98, "PBE0-D3(BJ)": 1.11, "r²SCAN-D4": 1.1, "B2GP-PLYP-D3(BJ)": 1.07, "CCSD(T)": 1.12}, "agreement": "They agree on its sign, and span 0.14 eV (14% of ωB97M-V's).", "of_which_eV": {"spin–orbit": 0.0}}, "the_ion's_relaxation_from_the_neutral's_structure_in_ωB97M-V_eV": -0.1, "the_extra_electron's_orbital_in_the_relaxed_anion_in_ωB97M-V": {"percent_on": {"La 6s": 43, "La 5d": 36, "beyond the free atoms' filled and partly filled shells": 19}, "rms_radius_Å": 2.6, "without_that_electron_it_is_a": "singlet"}}, "breaking": {"a_threshold_is": "The least energy that an electron has to bring, for two parts at rest in their lowest forms. An ion can appear later than that, since no barrier or rate of breaking is calculated, and attachment happens only at the molecule's resonances, which aren't calculated either. A negative threshold means that the step gives out energy. To break a bond into neutrals or an ion pair, an electron usually has to excite the molecule first, which can take several eV more than the energy given. Only the breaks that are listed were calculated, and another, such as one within a ligand or the loss of H2 or HX, may need less.", "breaks": [{"parts": [{"species": "LaCl(NEt2)", "name": "chloro(diethylamido)lanthanum", "spins": {"LaCl(NEt2)": "doublet", "LaCl(NEt2)⁺": "singlet", "LaCl(NEt2)⁻": "singlet"}, "in_ωB97M-V_eV": {"adiabatic ionisation energy, to LaCl(NEt2)⁺ (rearranged)": 4.92, "adiabatic electron affinity": 0.86}, "notes": ["LaCl(NEt2) has 1 further La–C contact at a bonding distance (3.00 Å).", "LaCl(NEt2)⁺ has 1 new La–C contact at a bonding distance (2.98 Å).", "In ωB97M-V a singlet form of LaCl(NEt2)⁺ with the neutral's bonds lies 0.05 eV higher at 0 K, and gives an ionisation energy of 4.97 eV."]}, {"species": "Cl", "name": "chlorine atom", "spins": {"Cl": "doublet", "Cl⁺": "triplet", "Cl⁻": "singlet"}, "in_ωB97M-V_eV": {"adiabatic ionisation energy": 12.99, "adiabatic electron affinity": 3.59}}], "thresholds": [{"bond dissociation energy at 0 K": "LaCl2(NEt2) → LaCl(NEt2) + Cl", "eV": {"ωB97M-V": 5.44, "PBE0-D3(BJ)": 5.28, "r²SCAN-D4": 5.28, "B2GP-PLYP-D3(BJ)": 5.33, "CCSD(T)": 5.29}, "agreement": "They agree on its sign, and span 0.16 eV (3% of ωB97M-V's).", "of_which_eV": {"zero-point": -0.03, "spin–orbit": -0.03}}, {"dissociative ionisation": "e⁻ + LaCl2(NEt2) → LaCl(NEt2)⁺ (rearranged) + Cl + 2 e⁻", "eV": {"ωB97M-V": 10.36, "PBE0-D3(BJ)": 10.29, "r²SCAN-D4": 10.31, "B2GP-PLYP-D3(BJ)": 10.33, "CCSD(T)": 10.33}, "agreement": "They agree on its sign, and span 0.07 eV (1% of ωB97M-V's).", "of_which_eV": {"zero-point": -0.01, "spin–orbit": -0.04}, "dissociation_energy_of_LaCl2(NEt2)⁺_into_these_in_ωB97M-V_eV": 2.98}, {"dissociative ionisation": "e⁻ + LaCl2(NEt2) → LaCl(NEt2) + Cl⁺ + 2 e⁻", "eV": {"ωB97M-V": 18.42, "PBE0-D3(BJ)": 18.26, "r²SCAN-D4": 18.31, "B2GP-PLYP-D3(BJ)": 18.22, "CCSD(T)": 18.2}, "agreement": "They agree on its sign, and span 0.22 eV (1% of ωB97M-V's).", "of_which_eV": {"zero-point": -0.03, "spin–orbit": -0.01}, "dissociation_energy_of_LaCl2(NEt2)⁺_into_these_in_ωB97M-V_eV": 11.05}, {"dissociative attachment": "e⁻ + LaCl2(NEt2) → LaCl(NEt2)⁻ + Cl", "eV": {"ωB97M-V": 4.57, "PBE0-D3(BJ)": 4.48, "r²SCAN-D4": 4.48, "B2GP-PLYP-D3(BJ)": 4.51, "CCSD(T)": 4.25}, "agreement": "They agree on its sign, and span 0.32 eV (7% of ωB97M-V's).", "of_which_eV": {"zero-point": -0.06, "spin–orbit": -0.04}, "dissociation_energy_of_LaCl2(NEt2)⁻_into_these_in_ωB97M-V_eV": 5.43}, {"dissociative attachment": "e⁻ + LaCl2(NEt2) → LaCl(NEt2) + Cl⁻", "eV": {"ωB97M-V": 1.85, "PBE0-D3(BJ)": 1.76, "r²SCAN-D4": 1.71, "B2GP-PLYP-D3(BJ)": 1.82, "CCSD(T)": 1.77}, "agreement": "They agree on its sign, and span 0.14 eV (8% of ωB97M-V's).", "of_which_eV": {"zero-point": -0.03, "spin–orbit": 0.01}, "dissociation_energy_of_LaCl2(NEt2)⁻_into_these_in_ωB97M-V_eV": 2.71}, {"ion pair": "e⁻ + LaCl2(NEt2) → LaCl(NEt2)⁺ (rearranged) + Cl⁻ + e⁻", "eV": {"ωB97M-V": 6.77, "PBE0-D3(BJ)": 6.77, "r²SCAN-D4": 6.74, "B2GP-PLYP-D3(BJ)": 6.82, "CCSD(T)": 6.81}, "agreement": "They agree on its sign, and span 0.08 eV (1% of ωB97M-V's).", "of_which_eV": {"zero-point": -0.01, "spin–orbit": 0.0}}]}, {"parts": [{"species": "LaCl2", "name": "lanthanum dichloride", "spins": {"LaCl2": "doublet", "LaCl2⁺": "singlet", "LaCl2⁻": "singlet"}, "in_ωB97M-V_eV": {"adiabatic ionisation energy": 5.86, "adiabatic electron affinity": 1.28}}, {"species": "NEt2", "name": "diethylaminyl radical", "spins": {"NEt2": "doublet", "NEt2⁺": "singlet", "NEt2⁻": "singlet"}, "in_ωB97M-V_eV": {"adiabatic ionisation energy, to NEt2⁺ (rearranged)": 5.09, "adiabatic electron affinity": 0.66}, "notes": ["NEt2⁺ has 1 stretched or broken C–H bond (1.97 Å) and 1 new N–H contact at a bonding distance (1.02 Å).", "In the search's def2-SVP, the lowest form with the neutral's bonds is a triplet 3.6 eV higher, which may not be a minimum."]}], "thresholds": [{"bond dissociation energy at 0 K": "LaCl2(NEt2) → LaCl2 + NEt2", "eV": {"ωB97M-V": 3.79, "PBE0-D3(BJ)": 3.6, "r²SCAN-D4": 3.48, "B2GP-PLYP-D3(BJ)": 3.77, "CCSD(T)": 3.84}, "agreement": "They agree on its sign, and span 0.36 eV (9% of ωB97M-V's).", "of_which_eV": {"zero-point": -0.09, "spin–orbit": 0.0}}, {"dissociative ionisation": "e⁻ + LaCl2(NEt2) → LaCl2⁺ + NEt2 + 2 e⁻", "eV": {"ωB97M-V": 9.65, "PBE0-D3(BJ)": 9.54, "r²SCAN-D4": 9.42, "B2GP-PLYP-D3(BJ)": 9.73, "CCSD(T)": 9.78}, "agreement": "They agree on its sign, and span 0.36 eV (4% of ωB97M-V's).", "of_which_eV": {"zero-point": -0.08, "spin–orbit": 0.0}, "dissociation_energy_of_LaCl2(NEt2)⁺_into_these_in_ωB97M-V_eV": 2.27}, {"dissociative ionisation": "e⁻ + LaCl2(NEt2) → LaCl2 + NEt2⁺ (rearranged) + 2 e⁻", "eV": {"ωB97M-V": 8.89, "PBE0-D3(BJ)": 8.77, "r²SCAN-D4": 8.74, "B2GP-PLYP-D3(BJ)": 8.83, "CCSD(T)": 8.96}, "agreement": "They agree on its sign, and span 0.22 eV (2% of ωB97M-V's).", "of_which_eV": {"zero-point": 0.03, "spin–orbit": 0.0}, "dissociation_energy_of_LaCl2(NEt2)⁺_into_these_in_ωB97M-V_eV": 1.51}, {"dissociative attachment": "e⁻ + LaCl2(NEt2) → LaCl2⁻ + NEt2", "eV": {"ωB97M-V": 2.51, "PBE0-D3(BJ)": 2.48, "r²SCAN-D4": 2.29, "B2GP-PLYP-D3(BJ)": 2.5, "CCSD(T)": 2.39}, "agreement": "They agree on its sign, and span 0.22 eV (9% of ωB97M-V's).", "of_which_eV": {"zero-point": -0.1, "spin–orbit": 0.0}, "dissociation_energy_of_LaCl2(NEt2)⁻_into_these_in_ωB97M-V_eV": 3.37}, {"dissociative attachment": "e⁻ + LaCl2(NEt2) → LaCl2 + NEt2⁻", "eV": {"ωB97M-V": 3.13, "PBE0-D3(BJ)": 3.02, "r²SCAN-D4": 2.88, "B2GP-PLYP-D3(BJ)": 3.1, "CCSD(T)": 3.11}, "agreement": "They agree on its sign, and span 0.25 eV (8% of ωB97M-V's).", "of_which_eV": {"zero-point": -0.17, "spin–orbit": 0.0}, "dissociation_energy_of_LaCl2(NEt2)⁻_into_these_in_ωB97M-V_eV": 3.99}, {"ion pair": "e⁻ + LaCl2(NEt2) → LaCl2⁻ + NEt2⁺ (rearranged) + e⁻", "eV": {"ωB97M-V": 7.6, "PBE0-D3(BJ)": 7.65, "r²SCAN-D4": 7.55, "B2GP-PLYP-D3(BJ)": 7.57, "CCSD(T)": 7.5}, "agreement": "They agree on its sign, and span 0.15 eV (2% of ωB97M-V's).", "of_which_eV": {"zero-point": 0.03, "spin–orbit": 0.0}}]}], "notes": ["In ωB97M-V the lowest dissociative ionisation here is e⁻ + LaCl2(NEt2) → LaCl2 + NEt2⁺ (rearranged) + 2 e⁻, at 8.89 eV. It's the lowest in the other methods too.", "Of the thresholds given, the lowest whose ion keeps its own bonds is e⁻ + LaCl2(NEt2) → LaCl2⁺ + NEt2 + 2 e⁻, at 9.65 eV.", "In ωB97M-V the lowest dissociative attachment here is e⁻ + LaCl2(NEt2) → LaCl(NEt2) + Cl⁻, at 1.85 eV. It's the lowest in the other methods too."]}, "structures": [{"species": "LaCl2(NEt2)", "spin": "singlet", "in_ωB97X-D3(BJ)": {"parts": [{"part": "La", "count": 1, "Hirshfeld_charge_e": 0.88}, {"part": "Cl", "count": 2, "distances_Å": {"La–Cl": 2.632}, "Hirshfeld_charge_e": -0.36}, {"part": "NEt2", "count": 1, "distances_Å": {"La–N": 2.245}, "Hirshfeld_charge_e": -0.15}], "angles_degrees": {"Cl–La–Cl": [123], "Cl–La–N": [115, 121]}, "zero_point_energy_eV": 3.82, "atoms_Å": "La 0.000 0.000 0.000; Cl -0.729 -2.402 -0.791; Cl -1.229 1.306 1.926; C 3.571 1.979 0.958; C 2.328 2.099 0.074; N 1.963 0.884 -0.638; C 2.889 0.461 -1.669; C 2.307 -0.720 -2.438; H 3.751 2.914 1.513; H 4.471 1.767 0.361; H 3.450 1.163 1.690; H 2.465 2.940 -0.637; H 1.472 2.395 0.719; H 3.094 1.297 -2.369; H 3.870 0.168 -1.246; H 1.348 -0.451 -2.917; H 2.983 -1.060 -3.238; H 2.125 -1.585 -1.778"}}, {"species": "LaCl2(NEt2)⁺", "spin": "doublet", "⟨S²⟩_in_ωB97M-V": 0.75, "starts_relaxed": {"by the learned potential": 30, "by DFT": 3}, "in_ωB97X-D3(BJ)": {"parts": [{"part": "La", "count": 1, "Hirshfeld_charge_e": 0.96, "Hirshfeld_spin": 0.03}, {"part": "Cl", "count": 2, "distances_Å": {"La–Cl": 2.544}, "Hirshfeld_charge_e": -0.26, "Hirshfeld_spin": 0.01}, {"part": "NEt2", "count": 1, "distances_Å": {"La–N": 2.524}, "Hirshfeld_charge_e": 0.56, "Hirshfeld_spin": 0.96}], "angles_degrees": {"Cl–La–Cl": [119], "Cl–La–N": [106]}, "zero_point_energy_eV": 3.781, "atoms_Å": "La 0.000 0.000 0.000; Cl 0.944 -0.717 2.251; Cl -1.748 1.846 -0.055; C 2.145 2.579 0.345; C 2.727 1.994 -0.935; N 1.959 0.850 -1.345; C 2.305 0.154 -2.554; C 1.332 -1.000 -2.773; H 2.720 3.453 0.682; H 2.180 1.845 1.169; H 1.108 2.924 0.189; H 3.782 1.679 -0.806; H 2.739 2.730 -1.763; H 2.291 0.864 -3.403; H 3.350 -0.205 -2.480; H 0.295 -0.633 -2.899; H 1.561 -1.563 -3.689; H 1.390 -1.738 -1.949"}}, {"species": "LaCl2(NEt2)⁻", "spin": "doublet", "⟨S²⟩_in_ωB97M-V": 0.75, "starts_relaxed": {"by the learned potential": 30, "by DFT": 3}, "in_ωB97X-D3(BJ)": {"parts": [{"part": "La", "count": 1, "Hirshfeld_charge_e": 0.22, "Hirshfeld_spin": 0.93}, {"part": "Cl", "count": 2, "distances_Å": {"La–Cl": 2.691}, "Hirshfeld_charge_e": -0.42, "Hirshfeld_spin": 0.01}, {"part": "NEt2", "count": 1, "distances_Å": {"La–N": 2.299}, "Hirshfeld_charge_e": -0.37, "Hirshfeld_spin": 0.05}], "angles_degrees": {"Cl–La–Cl": [116], "Cl–La–N": [107, 113]}, "zero_point_energy_eV": 3.79, "atoms_Å": "La 0.000 0.000 0.000; Cl -0.533 -2.580 -0.545; Cl -0.260 0.739 2.578; C 3.566 1.656 1.127; C 2.486 1.841 0.053; N 2.109 0.638 -0.657; C 3.107 0.143 -1.570; C 2.548 -1.001 -2.410; H 3.783 2.608 1.642; H 4.508 1.287 0.688; H 3.227 0.927 1.881; H 2.808 2.637 -0.655; H 1.586 2.256 0.559; H 3.456 0.957 -2.247; H 4.020 -0.218 -1.046; H 1.676 -0.662 -2.996; H 3.301 -1.391 -3.116; H 2.215 -1.837 -1.772"}}], "run_times": ["ωB97X-D3(BJ) relaxations of a neutral species, with its vibrations, and its single points in four functionals and with spin–orbit coupling, and its ions at that structure, its Hartree–Fock orbitals and its dipole in small fields, in PySCF, 2 runs (17 to 18 atoms): 1,379 to 1,979 s each on 8 vCPUs (AMD EPYC, Intel Xeon).", "CCSD(T) in a quadruple-zeta basis, in PySCF, 9 runs (17 to 18 atoms): 889 to 8,812 s each on 32 vCPUs (AMD EPYC, Intel Xeon).", "CCSD(T) in a quadruple-zeta basis, in PySCF, with no result as it ran out of memory, 3 runs: 3,019 to 6,392 s each on 32 vCPUs (AMD EPYC, Intel Xeon).", "CCSD(T) in a quadruple-zeta basis, in PySCF, 3 runs (18 atoms): 12,007 to 14,812 s each on 60 vCPUs (AMD EPYC, Intel Xeon).", "search over the ions' shapes, conformers and spins, with the learned potential OrbMol-v2, 4 runs (3 to 18 atoms): 16 to 168 s each on 4 vCPUs (AMD EPYC).", "ωB97X-D3(BJ) relaxations of a cation, with its vibrations, and its single points in four functionals and with spin–orbit coupling, in PySCF, 3 runs (17 to 18 atoms): 291 to 1,837 s each on 8 vCPUs (AMD EPYC, Intel Xeon).", "ωB97X-D3(BJ) relaxations of an anion, with its vibrations, and its single points in four functionals and with spin–orbit coupling, in PySCF, 3 runs (17 to 18 atoms): 828 to 2,667 s each on 8 vCPUs (AMD EPYC).", "search over shapes, conformers and spins, with the learned potential OrbMol-v2 (17 atoms): 47 s on 4 vCPUs (AMD EPYC).", "ωB97X-D3(BJ) relaxations of a neutral species, with its vibrations, and its single points in four functionals and with spin–orbit coupling, and its ions at that structure, its Hartree–Fock orbitals and its dipole in small fields, in PySCF, 3 runs (1 to 15 atoms): 20 to 705 s each on 4 vCPUs (AMD EPYC).", "CCSD(T) in a quadruple-zeta basis, in PySCF, 3 runs (1 atoms): 6 to 10 s each on 4 vCPUs (AMD EPYC).", "ωB97X-D3(BJ) relaxations of a cation, with its vibrations, and its single points in four functionals and with spin–orbit coupling, in PySCF, 3 runs (1 to 15 atoms): 14 to 371 s each on 4 vCPUs (AMD EPYC).", "ωB97X-D3(BJ) relaxations of an anion, with its vibrations, and its single points in four functionals and with spin–orbit coupling, in PySCF, 3 runs (1 to 15 atoms): 13 to 654 s each on 4 vCPUs (AMD EPYC).", "CCSD(T) in a quadruple-zeta basis, in PySCF, 9 runs (3 to 15 atoms): 60 to 854 s each on 8 vCPUs (AMD EPYC, Intel Xeon)."]}